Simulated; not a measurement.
{"formula": "Pt3Ga5Ge", "space_group": "C2/c", "property": "orbital make-up of the electronic states", "method": {"name": "r²SCAN, with Löwdin's projections of the states", "program": "our DFT code", "known_error": "In our tests on 61 crystals, our DFT code and VASP agreed within 0.05 eV on a centre and 1 point on a share nine times in ten, but another choice of orbitals often changes a share by 10 to 60% of itself, and typically moves a centre by 0.1 eV, or by 0.3 for an early metal's d and 0.7 for a metal's p."}, "notes": ["Our DFT code projects the states on free atoms' orbitals, made orthogonal by Löwdin's method, and our own script averages over energy, so counts and shares are approximate.", "A shell's centre is the mean energy of the middle 80% of its filled states, over all its element's atoms, and its marks are the means around their 10% and 90% points. Its count includes its share of the bonds, so a formally empty shell has one too.", "Energies are from the Fermi level, and states are counted down to −12 eV, or −17 for Ga 4s, Ga 4p, Ge 4s and Ge 4p. A shell may have gaps between its marks, so its centre is a mean and needn't be a level. Weight in a distant band can pull a mark far out, and the centre too.", "Densities of states are of both spins, and are converged to about 5%, except beside narrow peaks and in dips. Those at the Fermi level are averaged over about 0.1 eV, so beside a steep edge they take in its tail.", "The rest of the states lies in shells that aren't named, such as most elements' outer s, or in no orbital, as between the atoms. Most metals' empty p shells aren't projected on, so their neighbours' counts and shares take in part of that weight.", "These states are calculated without spin–orbit coupling, which would split Pt 5d."], "values": {"filled_shells": {"Pt 5d": {"electrons_per_atom": 8.9, "centre_eV": -4.09, "lower_mark_eV": -6.1, "upper_mark_eV": -2.4}, "Ga 4s": {"electrons_per_atom": 1.1, "centre_eV": -6.83, "lower_mark_eV": -9.8, "upper_mark_eV": -1.6}, "Ga 4p": {"electrons_per_atom": 2.0, "centre_eV": -4.12, "lower_mark_eV": -8.9, "upper_mark_eV": -0.6}, "Ge 4s": {"electrons_per_atom": 1.4, "centre_eV": -8.87, "lower_mark_eV": -11.2, "upper_mark_eV": -2.4}, "Ge 4p": {"electrons_per_atom": 2.6, "centre_eV": -3.95, "lower_mark_eV": -7.8, "upper_mark_eV": -0.7}}, "states_at_the_fermi_level_per_eV_per_atom": 0.4, "mean_states_per_eV_per_atom_in_ranges_from_the_fermi_level": {"−1.5 to 0 eV": 0.39, "−0.3 to 0 eV": 0.39, "0 to 0.3 eV": 0.39, "0 to 1.5 eV": 0.28}, "shares_at_the_fermi_level_percent": {"Ga 4p": 43, "Pt 5d": 20, "Ga 4s": 18, "Ge 4p": 10, "Ge 4s": 3, "the rest": 6}, "states_at_the_fermi_level_per_eV_per_atom_of_its_element": {"Pt 5d": 0.24, "Ga 4s": 0.13, "Ga 4p": 0.31, "Ge 4s": 0.11, "Ge 4p": 0.37}}, "structure": {"cell": {"a": 13.308, "b": 5.958, "c": 8.379, "beta": 108.48}, "sites": [["Pt", "4a", 0, 0, 0], ["Pt", "8f", 0.1646, 0.4951, 0.3325], ["Ga", "4e", 0, 0.748, 0.25], ["Ga", "8f", 0.1689, 0.2462, 0.0815], ["Ga", "8f", 0.1679, 0.2497, 0.5871], ["Ge", "4e", 0, 0.2447, 0.25]], "relaxed_in": "r²SCAN", "starting_structure": "a calculated one from the Alexandria database"}, "ground_state": {"method": "r²SCAN", "program": "our DFT code", "energy_above_hull_meV_per_atom": 4, "magnetic_order": "none"}, "notes_on_the_results": {"notes": ["Within 1.5 eV of the Fermi level the density of states, per eV and atom and averaged over about 0.1 eV, is highest (0.42) at −1.15 eV. Within 1.5 eV of the Fermi level it is lowest (0.22) at +1.15 eV."]}, "run_times": {"this_property": ["Our DFT code, r²SCAN single point with density of states (18 atoms, 245 k-points, 1,296-point k-mesh for the density of states): 99 s on 16 vCPUs (AMD EPYC)."]}}